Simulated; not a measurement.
{"formula": "Eu2AgSi3", "space_group": "Fddd", "property": "electric field gradients and quadrupole couplings", "method": {"name": "r²SCAN", "program": "dft", "known_error": "In our tests on 74 crystals, none a known magnet or with a U, 83 quadrupole couplings lay typically 10% from the measured ones, but small ones can be far off, and in four salts with nearly degenerate d orbitals Fe's Mössbauer splittings were mostly 1.6 to 3 times too large."}, "notes": ["The gradients are for atoms at rest. Vzz is the tensor's principal value of largest size. A coupling is the size of eQVzz/h, for the isotope's tabulated quadrupole moment Q (Stone, IAEA, INDC(NDS)-0833, 2021). A site's number counts its element's sites in the structure's order.", "Spin–orbit coupling is left out, which can move the gradients at and beside Eu. In our tests it moved some heavy elements' by next to nothing, and Bi's in Bi₂Se₃ by over half.", "We haven't compared a gradient at Eu with measurement, so the known error doesn't cover it.", "The gradients are those of the magnetic state, whose order, uneven filling of the orbitals or slight distortion can give a site a gradient or an asymmetry that the structure's symmetry forbids. Where it makes a site's atoms differ, the largest is given. An NQR line leaves out the hyperfine field of that order, which would split it.", "The remaining notes are on the crystal's structure and ground state.", "r²SCAN puts Eu's filled 4f levels too high, which narrows the gap of a compound of divalent Eu or closes it, and its volume can be 5% too small.", "r²SCAN can choose the wrong magnetic order in a metal."], "caution": "Some of these results are doubtful; see the notes after them.", "structure": {"origin_choice": 2, "cell": {"a": 8.37, "b": 14.508, "c": 17.586}, "sites": [["Eu", "16g", 0.125, 0.125, 0.0006], ["Eu", "16g", 0.125, 0.125, 0.5017], ["Ag", "16f", 0.125, 0.2919, 0.125], ["Si", "16f", 0.125, 0.4631, 0.125], ["Si", "32h", 0.1172, 0.2941, 0.8773]], "relaxed_in": "r²SCAN", "starting_structure": "a measured one from the Crystallography Open Database"}, "values": {"sites": {"Eu1": {"Vzz_1e21_V_per_m2": -1.19, "asymmetry": 0.34, "Vzz_axis": "along c", "isotope": "151Eu", "quadrupole_coupling_size_MHz": 25.9, "highest_NQR_line_MHz": 7.61}, "Eu2": {"Vzz_1e21_V_per_m2": -1.26, "asymmetry": 0.33, "Vzz_axis": "along c", "isotope": "151Eu", "quadrupole_coupling_size_MHz": 27.6, "highest_NQR_line_MHz": 8.11}, "Ag": {"Vzz_1e21_V_per_m2": 14.2, "asymmetry": 0.04}, "Si1": {"Vzz_1e21_V_per_m2": 1.54, "asymmetry": 0.05}, "Si2": {"Vzz_1e21_V_per_m2": 1.55, "asymmetry": 0.22}}}, "ground_state": {"method": "r²SCAN", "program": "dft", "energy_above_hull_meV_per_atom": 0, "magnetic_order": "ferromagnetic"}, "notes_on_the_results": {"notes": ["At Ag, Si1 and Si2, a coarser mesh of k-points may change the gradient by up to a quarter, or by 0.04 × 10²¹ V/m² where it is small."]}, "run_times": {"this_property": ["r²SCAN single point with electric field gradients, 2 runs (24 atoms, spin-polarised): 2.2 min (192 k-points) and 4.7 min (8×8×8 k-mesh) on 16 vCPUs (AMD EPYC)."]}}